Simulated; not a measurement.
{"formula": "Ga7AlSb8", "space_group": "F-43m", "property": "a calculation that gave no result", "of": {"calculation": "a search for hops corrected by DFT", "settings": {"ion": "Sb", "by": "interstitial", "charge": 0, "directions": 1}}, "method": {"name": "a search for hops corrected by DFT, for the crystal as relaxed in r²SCAN+rVV10", "program": "UPET 0.3.1, and the DFT code"}, "notes": ["The remaining notes are on the crystal's structure and ground state.", "Without spin–orbit coupling, a narrow gap in r²SCAN+rVV10 of a compound of Sb, Te, Hg or Tl can be too wide as well as too narrow.", "With spin–orbit coupling a gap in r²SCAN+rVV10 is usually too narrow, so it needn't be nearer the real one than the gap without."], "caution": "Some of these results are doubtful; see the notes after them.", "structure": {"cell": {"a": 12.222}, "sites": [["Ga", "4a", 0, 0, 0], ["Ga", "24g", 0.0002, 0.25, 0.25], ["Al", "4b", 0.5, 0.5, 0.5], ["Sb", "16e", 0.3746, 0.3746, 0.3746], ["Sb", "16e", 0.875, 0.875, 0.875]], "relaxed_in": "r²SCAN+rVV10", "starting_structure": "an ordered model of a disordered alloy, made by putting other elements into a structure from the Materials Project or the Crystallography Open Database and relaxing it with the learned potential PET-OMat"}, "ground_state": {"method": "r²SCAN+rVV10", "program": "dft", "energy_above_hull_meV_per_atom": 1, "magnetic_order": "none"}, "notes_on_the_results": {"notes": ["No barrier is given for interstitial Sb in a neutral cell, since DFT moves the saddle's atoms so far from the learned potential's places that it may be another one. The search ran in the learned potential PET-MAD, in a supercell of 64 atoms that repeats every 12.2 Å, with the crystal's lattice held. The supercell is neutral, but its interstitial may pass charge to the crystal's bands, and a real one may be charged. As the potential relaxes it in this supercell, without DFT, the interstitial can rest in several forms. Form A is a pair of Sb atoms 2.76 Å apart that share one Sb1 site. Form B, which is 0.11 eV higher, is a pair of Sb atoms 2.75 Å apart that share one Sb2 site. Form C, which is 0.28 eV higher, is a pair of Sb atoms 2.74 Å apart that share one Sb1 site. Form D, which is 0.31 eV higher, is at (0.13, 0.13, 0.63), with 1 Al at 2.83 Å and 3 Ga at 2.84 Å. In r²SCAN+rVV10, form A is the lowest, and form B is 0.12 eV higher, form C is 0.28 eV higher and form D is 0.58 eV higher. As DFT relaxed form D, an atom moved 1.1 Å, so its energy may be another form's. Energies are counted from the interstitial's lowest form, and the potential's values, in the same supercell, are in brackets. Those, and the lengths of the hops, come from structures that the potential relaxed and DFT didn't. The interstitial's hops calculated in r²SCAN+rVV10 are one from form B to form B, in which 3 atoms move together, by 1.59, 1.53 and 1.53 Å, with its saddle at 0.23 eV (0.61); one from form B to form D, in which 2 atoms move together, by 2.30 and 1.51 Å, at 0.28 eV (0.46); one from form B to form D, in which 2 atoms move together, by 2.70 and 1.51 Å, at 0.31 eV (0.52); one from form B to form B, of 2.28 Å along ⟨110⟩, at 0.31 eV (0.52); one from form A to form D, in which 2 atoms move together, by 2.43 and 1.51 Å, at 0.93 eV (0.50). For the lowest interstitial and the form that is 0.12 eV higher, DFT's energy is that of a structure which the potential relaxed and DFT didn't. The potential's own energies, on structures that it relaxed and DFT didn't, give 0.50 eV in this supercell. DFT has no energy for the saddle that limits the path, and each figure that it has fails a check, so it may be far off, and doesn't count as a value. For such a defect a potential can be much farther from DFT than for a simple ion in a salt. In the supercell the potential has 0.50 eV for the saddle that limits its own easiest path, and on the same structures, with no atom moved, a second potential, PET-OMat, has 0.34 eV.", "In hindsight, the atoms don't move in step in the hop whose moves are 2.70 and 1.51 Å, though they're said to move together. At the top of its path, at least one of them has under a third of the fastest one's pace, for the length of its move."]}, "run_times": {"this_calculation": ["The learned potential PET-MAD, relaxations and nudged elastic bands for an interstitial's hops (65 atoms, at least 19 paths, minima and saddles relaxed again with 257 atoms): 19 min on 16 vCPUs (Intel Xeon).", "The learned potential PET-MAD, finite-difference Hessian to precondition DFT's steps, 9 runs (65 atoms): 47 to 62 s each on 4 vCPUs (AMD EPYC), summing to 8.2 min.", "r²SCAN+rVV10 single point, 28 runs (65 atoms, 4 k-points, spin-polarised): 24 to 72 s each on 16 vCPUs (AMD EPYC), summing to 19 min.", "Together these used 11 vCPU-hours."]}}